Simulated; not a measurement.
{"formula": "Hf3O3N2", "space_group": "Cmc2_1", "property": "infrared spectrum", "method": {"name": "r²SCAN, from the harmonic vibrations at Γ and the Born charges", "program": "dft", "known_error": "In our tests of r²SCAN on 200 measured infrared and Raman lines of 41 crystals, half of the frequencies were within 1.6% and nine in ten within 7%, soft ones worst, but no intensity was compared with a measurement."}, "notes": ["By symmetry, the optical modes are 8A2, seen in Raman spectra alone; and 15A1 + 7B1 + 15B2, seen in both Raman and infrared spectra.", "Only a few kinds of bond are examined in naming a mode's motion, so it may also stretch others.", "The lines are at their harmonic, transverse frequencies. Stability away from Γ wasn't calculated. Intensities are areas, averaged over directions and for a mole of the formula as it's written. A relative one has the largest as 100, and is null where symmetry forbids the line. Brackets give the direction of the field that is absorbed. Only the main shares of the kinetic energy are given.", "The values leave out spin–orbit coupling.", "The remaining notes are on the crystal's structure and ground state.", "The gap in r²SCAN is typically 20 to 30% too narrow, by our tests."], "values": {"infrared_active_lines": 37, "strongest_line_cm-1": 462, "its_intensity_km_per_mol": 3062, "total_intensity_km_per_mol": 11148, "highest_polar_longitudinal_frequency_cm-1": 875, "lines": [{"frequency_cm-1": 84, "symmetry": "A2", "relative_intensity": null, "raman_active": true, "kinetic_energy": "Hf 89%"}, {"frequency_cm-1": 86, "symmetry": "A1 (∥ c)", "relative_intensity": 0, "raman_active": true, "kinetic_energy": "Hf 89%"}, {"frequency_cm-1": 89, "symmetry": "A2", "relative_intensity": null, "raman_active": true, "kinetic_energy": "Hf 94%"}, {"frequency_cm-1": 104, "symmetry": "A1 (∥ c)", "relative_intensity": 0, "raman_active": true, "kinetic_energy": "Hf 94%"}, {"frequency_cm-1": 117, "symmetry": "B2 (∥ b)", "relative_intensity": 0, "raman_active": true, "kinetic_energy": "Hf 98%"}, {"frequency_cm-1": 120, "symmetry": "B1 (∥ a)", "relative_intensity": 0, "raman_active": true, "kinetic_energy": "Hf 80%"}, {"frequency_cm-1": 131, "symmetry": "B1 (∥ a)", "relative_intensity": 0, "raman_active": true, "kinetic_energy": "Hf 90%"}, {"frequency_cm-1": 136, "symmetry": "B2 (∥ b)", "relative_intensity": 0, "raman_active": true, "kinetic_energy": "Hf 91%"}, {"frequency_cm-1": 138, "symmetry": "A2", "relative_intensity": null, "raman_active": true, "kinetic_energy": "Hf 91%"}, {"frequency_cm-1": 141, "symmetry": "A1 (∥ c)", "relative_intensity": 0, "raman_active": true, "kinetic_energy": "Hf 97%"}, {"frequency_cm-1": 157, "symmetry": "B1 (∥ a)", "relative_intensity": 0, "raman_active": true, "kinetic_energy": "O 57%, Hf 26%, N 17%"}, {"frequency_cm-1": 170, "symmetry": "B2 (∥ b)", "relative_intensity": 0, "raman_active": true, "kinetic_energy": "Hf 88%"}, {"frequency_cm-1": 174, "symmetry": "B2 (∥ b)", "relative_intensity": 0, "raman_active": true, "kinetic_energy": "Hf 95%"}, {"frequency_cm-1": 193, "symmetry": "A2", "relative_intensity": null, "raman_active": true, "kinetic_energy": "O 80%"}, {"frequency_cm-1": 206, "symmetry": "A1 (∥ c)", "relative_intensity": 3, "raman_active": true, "kinetic_energy": "Hf 96%"}, {"frequency_cm-1": 218, "symmetry": "B2 (∥ b)", "relative_intensity": 0, "raman_active": true, "kinetic_energy": "Hf 96%"}, {"frequency_cm-1": 241, "symmetry": "A1 (∥ c)", "relative_intensity": 3, "raman_active": true, "kinetic_energy": "Hf 84%"}, {"frequency_cm-1": 258, "symmetry": "A2", "relative_intensity": null, "raman_active": true, "kinetic_energy": "N 86%"}, {"frequency_cm-1": 261, "symmetry": "A1 (∥ c)", "relative_intensity": 37, "raman_active": true, "kinetic_energy": "O 68%, Hf 18%", "motion": "stretches Hf–O"}, {"frequency_cm-1": 276, "symmetry": "B1 (∥ a)", "relative_intensity": 4, "raman_active": true, "kinetic_energy": "N 69%, O 26%"}, {"frequency_cm-1": 307, "symmetry": "B2 (∥ b)", "relative_intensity": 8, "raman_active": true, "kinetic_energy": "O 84%", "motion": "stretches Hf–O"}, {"frequency_cm-1": 319, "symmetry": "A1 (∥ c)", "relative_intensity": 16, "raman_active": true, "kinetic_energy": "O 76%"}, {"frequency_cm-1": 352, "symmetry": "B2 (∥ b)", "relative_intensity": 34, "raman_active": true, "kinetic_energy": "O 80%"}, {"frequency_cm-1": 353, "symmetry": "A1 (∥ c)", "relative_intensity": 15, "raman_active": true, "kinetic_energy": "O 83%", "motion": "stretches Hf–O"}, {"frequency_cm-1": 392, "symmetry": "B2 (∥ b)", "relative_intensity": 22, "raman_active": true, "kinetic_energy": "O 82%", "motion": "stretches Hf–O"}, {"frequency_cm-1": 414, "symmetry": "A1 (∥ c)", "relative_intensity": 2, "raman_active": true, "kinetic_energy": "O 83%", "motion": "stretches Hf–O"}, {"frequency_cm-1": 428, "symmetry": "B2 (∥ b)", "relative_intensity": 4, "raman_active": true, "kinetic_energy": "O 86%", "motion": "stretches Hf–O"}, {"frequency_cm-1": 462, "symmetry": "B1 (∥ a)", "relative_intensity": 100, "raman_active": true, "kinetic_energy": "O 71%, N 21%", "motion": "stretches Hf–O"}, {"frequency_cm-1": 463, "symmetry": "B2 (∥ b)", "relative_intensity": 9, "raman_active": true, "kinetic_energy": "O 72%, N 26%", "motion": "stretches Hf–O"}, {"frequency_cm-1": 463, "symmetry": "A1 (∥ c)", "relative_intensity": 0, "raman_active": true, "kinetic_energy": "O 89%", "motion": "stretches Hf–O"}, {"frequency_cm-1": 498, "symmetry": "A2", "relative_intensity": null, "raman_active": true, "kinetic_energy": "O 88%", "motion": "stretches Hf–O"}, {"frequency_cm-1": 511, "symmetry": "A1 (∥ c)", "relative_intensity": 18, "raman_active": true, "kinetic_energy": "N 65%, O 33%", "motion": "stretches Hf–N"}, {"frequency_cm-1": 531, "symmetry": "B2 (∥ b)", "relative_intensity": 21, "raman_active": true, "kinetic_energy": "N 55%, O 43%", "motion": "stretches Hf–N and Hf–O"}, {"frequency_cm-1": 541, "symmetry": "B2 (∥ b)", "relative_intensity": 3, "raman_active": true, "kinetic_energy": "N 73%, O 24%", "motion": "stretches Hf–N"}, {"frequency_cm-1": 543, "symmetry": "A1 (∥ c)", "relative_intensity": 0, "raman_active": true, "kinetic_energy": "N 69%, O 30%", "motion": "stretches Hf–N"}, {"frequency_cm-1": 549, "symmetry": "A2", "relative_intensity": null, "raman_active": true, "kinetic_energy": "N 59%, O 37%", "motion": "stretches Hf–N and Hf–O"}, {"frequency_cm-1": 587, "symmetry": "A1 (∥ c)", "relative_intensity": 19, "raman_active": true, "kinetic_energy": "N 65%, O 33%", "motion": "stretches Hf–N and Hf–O"}, {"frequency_cm-1": 605, "symmetry": "B1 (∥ a)", "relative_intensity": 9, "raman_active": true, "kinetic_energy": "N 58%, O 40%", "motion": "stretches Hf–N and Hf–O"}, {"frequency_cm-1": 636, "symmetry": "B1 (∥ a)", "relative_intensity": 0, "raman_active": true, "kinetic_energy": "O 81%, N 17%", "motion": "stretches Hf–O"}, {"frequency_cm-1": 658, "symmetry": "A2", "relative_intensity": null, "raman_active": true, "kinetic_energy": "O 69%, N 30%", "motion": "stretches Hf–O"}, {"frequency_cm-1": 686, "symmetry": "B2 (∥ b)", "relative_intensity": 4, "raman_active": true, "kinetic_energy": "N 80%, O 15%", "motion": "stretches Hf–N"}, {"frequency_cm-1": 713, "symmetry": "A1 (∥ c)", "relative_intensity": 3, "raman_active": true, "kinetic_energy": "N 61%, O 38%", "motion": "stretches Hf–N and Hf–O"}, {"frequency_cm-1": 752, "symmetry": "B2 (∥ b)", "relative_intensity": 13, "raman_active": true, "kinetic_energy": "O 73%, N 25%", "motion": "stretches Hf–O"}, {"frequency_cm-1": 814, "symmetry": "A1 (∥ c)", "relative_intensity": 3, "raman_active": true, "kinetic_energy": "N 71%, O 29%", "motion": "stretches Hf–N"}, {"frequency_cm-1": 821, "symmetry": "B2 (∥ b)", "relative_intensity": 12, "raman_active": true, "kinetic_energy": "N 90%", "motion": "stretches Hf–N"}]}, "structure": {"cell": {"a": 3.939, "b": 10.621, "c": 10.708}, "sites": [["Hf", "4a", 0, 0.1362, 0], ["Hf", "4a", 0, 0.1363, 0.3851], ["Hf", "4a", 0, 0.1847, 0.6949], ["O", "4a", 0, 0.0438, 0.5631], ["O", "4a", 0, 0.2455, 0.2066], ["O", "4a", 0, 0.309, 0.8646], ["N", "4a", 0, 0.0475, 0.8316], ["N", "4a", 0, 0.294, 0.5213]], "relaxed_in": "r²SCAN", "starting_structure": "a calculated one from the Alexandria database"}, "ground_state": {"method": "r²SCAN", "program": "dft", "energy_above_hull_meV_per_atom": 89, "magnetic_order": "none"}, "notes_on_the_results": {"notes": ["The Born charges, as means over directions and each element's atoms, are 4.90 for Hf, −2.65 for O and −3.37 for N. A line's dipole needn't follow from the mean Born charges, since their principal values run from 3.81 to 6.92 for Hf, from −4.29 to −0.74 for O and from −5.24 to −1.16 for N.", "The remaining notes are on the crystal's structure and ground state.", "The crystal lies 89 meV per atom above another structure of this formula, one from our own calculations in space group Cmc2_1 too but with its atoms arranged differently."]}, "run_times": {"this_property": ["r²SCAN DFPT Γ-point phonons, permittivity and Born charges with their ground state (16 atoms, 48 k-points, further k-points of its own for the field's response): 2.2 min on 16 vCPUs (Intel Xeon)."]}}